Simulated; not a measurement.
{"step": "SiCl2N(C(CH3)(NCH3))(CH3)* → SiClN(C(CH3)(NCH3))(CH3)* + Cl*", "face": "IrSi(011)", "about": "Part of a network of reactions for the thermal atomic layer deposition of IrSi on itself. The slab was cut from the crystal at rev-vdW-DF2's lattice (a = 5.556, b = 3.295, c = 6.265 Å), and is 7.4 Å thick, with its lowest 50% of atoms held and Si outermost. In rev-vdW-DF2 it had the lowest surface energy, by only 1 to 3%, of 38 endings of 9 low-index faces that aren't polar, each in its smallest cell, at chemical potentials midway between those of the film's equilibria with its two neighbouring solids. In rev-vdW-DF2's tests of this slab with Cl, CO and an adatom, a finer k-mesh than the energies' moved an energy of adsorption by up to 0.03 eV (1.6%), and more held layers by 0.07 eV (4.1%), where the percentages are of those energies' mean size.", "method": "Plane-wave PAW DFT in our DFT code. rev-vdW-DF2 made the structures and vibrations, from starts that learned potentials proposed, and r²SCAN+rVV10, optB88-vdW and RPBE are single points on those structures. optB88-vdW is close kin to rev-vdW-DF2, so their agreement shows little, and RPBE has no dispersion, so it binds large fragments too weakly. A star marks what is adsorbed. Each fragment is alone in its cell on a clean face, where a film that grows is crowded and rough. Energies are electronic, with no zero-point energy unless they say so. The slab is Ir48Si48, with its lowest 48 atoms held, in a cell of 1.57 nm² by 25 Å, with a dipole correction. Its k-mesh is 2×2 shifted for structures and 2×2 shifted for energies, which are extrapolated from a Gaussian smearing of 0.2 eV. Each energy had a search for lower electronic states. rev-vdW-DF2's also tested for a magnet, and the other methods have spin only where it found one. Wavenumbers are with the slab held still, so by the reduced mass the stretch of a bond to one of its atoms is too low, by up to about half where that atom is much the lighter. Reactants and products are each at their lowest found, and apart, from runs that aren't among those timed here. Atoms count as bonded within 1.22 times the sum of their covalent radii plus 0.1 Å, and hollows of different stacking aren't told apart.", "search": "The learned potential PET-MAD began 18 scans and 40 guesses with the bonds half made, and refined the lowest, which it also tried at 24 other places. Another learned potential climbed from 32 copies of the lowest tops. DFT tried 4 of the lowest paths, and a lower one may exist. Moves between sites and conformers are taken to be faster than the step. One calculator jumped between all these structures, which is the likely cause of any warning on its trajectory's energy.", "known_errors": ["Against 15 barriers of small molecules on Ru, Rh, Ir and NiAl, derived from measurements (three are those of functionals that match molecular beams, one of them RPBE), the mean absolute error was 0.41 eV (46% of the mean size) in rev-vdW-DF2, 0.50 (55%) in r²SCAN+rVV10, 0.35 (39%) in optB88-vdW and 0.16 (18%) in RPBE. On average rev-vdW-DF2 put the 7 from the gas 0.56 eV (77%) too low, the 5 splittings on the surface 0.29 eV (31%) too low and the 3 recombinations 0.28 eV (22%) too high. In rev-vdW-DF2, 29 differences between them of over 0.2 eV (0.87 on average) were 58% off, and 86% had the right sign. So rev-vdW-DF2 missed our pass mark (0.2 eV and 25%, with differences under 50% off and 85% right in sign). RPBE met it. Trends between faces are barely tested. No measured case had a halogen, a precursor or a large ligand, or was on Mo or a silicide.", "A random 162 steps were searched again on PET-MAD alone, about three times as hard and from another seed. In rev-vdW-DF2 its top was over 0.1 eV lower (about 14% of a typical barrier) in 24, and that much higher in 11. Only 10 of the lower ones were converged saddles that lead to the products, and those were at most 0.5 eV lower.", "As a test of the program alone, VASP made r²SCAN+rVV10 single points on the same structures for 1099 steps of smaller fragments without spin. Its barriers differed from our DFT code's by a mean 0.004 eV (0.6% of their mean size), and by at most 0.03."], "outcome": "The top is a saddle that was converged on DFT's forces, with a negative curvature along its mode. DFT relaxations from its two sides gave the structures before and after it. Those could stop at 0.05 eV/Å, so either may be a shelf and no true minimum.", "top_above_the_reactants_eV": {"rev-vdW-DF2": 0.03, "r²SCAN+rVV10": 0.06, "optB88-vdW": 0.08, "RPBE": 0.1, "range": "0.07 eV, of values near zero (0.05 eV without RPBE)"}, "reaction_energy_eV": {"rev-vdW-DF2": -0.74, "r²SCAN+rVV10": -0.85, "optB88-vdW": -0.69, "RPBE": -0.94, "range": "0.25 eV, 31% of their mean size (0.16 eV without RPBE)", "signs": "agree"}, "rates": {"about": "By transition-state theory, at kT/h over the highest in free energy of the top and the two sides, with no tunnelling, diffusion or count of equivalent paths. Where two fragments meet, a constant is per site, and is to be multiplied by both coverages. The adsorbate's atoms vibrate harmonically on a rigid slab, with imaginary modes and those under 50 cm⁻¹ raised to that, which understates the entropy of what is loosely bound.", "°C": [200, 300, 400], "forward": {"rev-vdW-DF2_zero_point_change_to_the_top_eV": -0.01, "rev-vdW-DF2_prefactor_over_the_top_at_300_°C_per_s": "1.9e+12", "log10_rate_constant_per_s": {"rev-vdW-DF2": [12.1, 12.1, 12.2], "r²SCAN+rVV10": [11.7, 11.8, 11.9], "optB88-vdW": [11.5, 11.6, 11.7], "RPBE": [11.3, 11.5, 11.6], "range": [0.8, 0.6, 0.6], "range_without_RPBE": [0.6, 0.5, 0.5]}}, "backward": {"rev-vdW-DF2_zero_point_change_to_the_top_eV": -0.01, "rev-vdW-DF2_prefactor_over_the_top_at_300_°C_per_s": "2.0e+12", "log10_rate_constant_per_s": {"rev-vdW-DF2": [4.2, 5.6, 6.6], "r²SCAN+rVV10": [2.7, 4.4, 5.5], "optB88-vdW": [4.2, 5.6, 6.6], "RPBE": [1.3, 3.3, 4.6], "range": [2.9, 2.3, 2.0], "range_without_RPBE": [1.5, 1.2, 1.1]}}}, "in_rev-vdW-DF2": {"apart": {"SiCl2N(C(CH3)(NCH3))(CH3)*": "N to 1 Si; Si to 1 Ir", "SiClN(C(CH3)(NCH3))(CH3)*": "N to 1 Si; Si to 2 Ir", "Cl*": "Cl to 1 Si"}, "along_the_path": {"before": {"eV_against_the_top_on_the_structures_mesh": -0.05, "parting_Si16–Cl18_Å": 2.15, "bonded": "N to 1 Si; Si to 1 Ir"}, "top": {"eV_against_the_top_on_the_structures_mesh": 0.0, "parting_Si16–Cl18_Å": 2.33, "bonded": "N to 1 Si; Si to 2 Ir; Cl to 1 Si"}, "after": {"eV_against_the_top_on_the_structures_mesh": -0.92, "parting_Si16–Cl18_Å": 3.98, "bonded": "N to 1 Si; Si to 2 Ir; Cl to 1 Si"}}, "at_the_top": {"bonds_to_the_slab_Å": {"N5–Si(s)": [1.87], "Si16–Ir(s)": [2.27, 2.91], "Cl18–Si(s)": [2.56]}, "own_bonds_Å": {"C1–N5": 1.47, "N5–C6": 1.33, "C6–C7": 1.5, "C6–N11": 1.35, "N11–C12": 1.47, "N11–Si16": 1.82, "Si16–Cl17": 2.12, "Si16–Cl18": 2.33}, "bader_charge_e": 0.02, "bader_charges_e": {"C1": 0.31, "N5": -1.38, "C6": 1.04, "C7": 0.02, "N11": -1.41, "C12": 0.32, "Si16": 2.21, "Cl17": -0.73, "Cl18": -0.67}, "work_function_eV": {"clean": 4.95, "with_it": 3.96}, "d_band_centre_of_the_bonded_atoms_when_clean_eV": -2.11, "largest_move_of_a_slab_atom_Å": 0.19, "wavenumbers_cm-1": "35i 41 57 65 86 92 115 122 137 171 193 198 211 234 259 277 293 323 371 386 468 502 535 559 670 847 964 997 1027 1085 1090 1114 1142 1161 1344 1375 1384 1407 1416 1429 1433 1437 1451 1464 1525 2930 2939 2949 3003 3009 3010 3023 3050 3094", "structure_Å": "C1 0.00 0.00 2.58; H2 -0.50 0.71 1.91; H3 0.11 0.46 3.57; H4 -0.64 -0.89 2.64; N5 1.33 -0.30 2.02; C6 2.26 -0.85 2.79; C7 1.90 -1.64 4.01; H8 2.12 -2.71 3.81; H9 2.49 -1.34 4.88; H10 0.84 -1.57 4.25; N11 3.56 -0.71 2.47; C12 4.55 -1.61 3.09; H13 5.50 -1.50 2.58; H14 4.23 -2.66 2.98; H15 4.69 -1.37 4.16; Si16 4.13 0.67 1.43; Cl17 5.92 1.19 2.44; Cl18 2.99 2.39 2.50; Si(s) 1.44 -0.21 0.15; Ir(s) 3.44 0.95 -0.71; Ir(s) 5.47 -0.97 -0.57; Si(s) 2.73 3.19 0.08"}}, "run_times": ["a search for a fragment's poses with the learned potential PET-MAD (114 atoms): 1,031 s on 16 vCPUs (Intel Xeon).", "a search for a step's saddles with the learned potential PET-MAD (114 atoms): 1,353 s on 16 vCPUs (AMD EPYC).", "rev-vdW-DF2 search for a saddle and its ends in our DFT code, with the learned potential PET-MAD choosing the steps, 2 runs (114 atoms): 800 to 1,408 s each on 16 vCPUs (AMD EPYC, Intel Xeon).", "rev-vdW-DF2 relaxation of a slab in our DFT code (96 atoms): 55 s on 16 vCPUs (AMD EPYC).", "rev-vdW-DF2 single point on a slab in our DFT code, with a search for lower electronic states, 3 runs (96 to 114 atoms): 29 to 372 s each on 16 vCPUs (AMD EPYC).", "r²SCAN+rVV10 single point on a slab in our DFT code, with a search for lower electronic states, 2 runs (96 to 114 atoms): 116 to 283 s each on 16 vCPUs (AMD EPYC).", "optB88-vdW single point on a slab in our DFT code, with a search for lower electronic states, 2 runs (96 to 114 atoms): 31 to 84 s each on 16 vCPUs (AMD EPYC, Intel Xeon).", "RPBE single point on a slab in our DFT code, with a search for lower electronic states, 2 runs (96 to 114 atoms): 21 to 50 s each on 16 vCPUs (AMD EPYC).", "searches for saddles and their ends with a learned potential, and not DFT (114 atoms): 26 s on one shared H100.", "rev-vdW-DF2 force constants of an adsorbate by finite differences in our DFT code, 3 runs (114 atoms): 882 to 976 s each on 16 vCPUs (AMD EPYC)."]}